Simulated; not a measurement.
{"formula": "BN", "space_group": "F-43m", "property": "a first look at the phonon spectrum and its stability", "method": {"name": "harmonic phonons in a learned potential, starting from the crystal as relaxed in r²SCAN", "program": "the learned potential PET-OMAD", "settings": {"potential": "PET-OMAD"}, "run_in": "PET-OMAD", "by_quantity": ["standard entropy: PET-OMAD, harmonic, on a structure that the potential relaxed and DFT didn't, at 298 K", "heat capacity: PET-OMAD, harmonic, at constant volume, on a structure that the potential relaxed and DFT didn't, at 298 K", "highest phonon at Γ without LO–TO splitting: PET-OMAD, harmonic, on a structure that the potential relaxed and DFT didn't"], "in_general": "The potential, and not DFT, relaxes the crystal. Force constants come from moving each atom in a supercell. A potential has no electric fields or spins, so the LO–TO splitting is missing. In PET-MAD, 14 of 217 non-magnetic crystals known at room temperature have imaginary modes, and nine in ten of the stable ones' entropies lie within 8% of measured ones (CRC Handbook; Robie and Hemingway, 1995). The potential gives the forces, and no DFT is run. Our own scripts relax the crystal, and find the force constants and frequencies at the calculated wavevectors. phonopy interpolates, and the scripts sum over its modes."}, "notes": ["Dispersion: every mode's frequency in cm⁻¹ along three lines from Γ, in the reciprocal axes of the conventional cell, up to the wave that doubles the primitive cell. A point with * is interpolated."], "values": {"has_no_imaginary_phonon_by_a_learned_potential": true, "lowest_optical_phonon_at_Γ_(negative_if_imaginary)_by_a_learned_potential_in_cm⁻¹": 1030, "highest_phonon_at_Γ_without_the_LO_shift_by_a_learned_potential_in_cm⁻¹": 1030, "lowest_phonon_among_the_waves_that_double_the_cell_(negative_if_imaginary)_by_a_learned_potential_in_cm⁻¹": 451, "most_imaginary_phonon_(negative_or_0_if_there_is_none)_by_a_learned_potential_in_cm⁻¹": 0, "top_of_the_phonon_spectrum_by_a_learned_potential_in_cm⁻¹": 1238, "mean_phonon_frequency_by_a_learned_potential_in_cm⁻¹": 822, "ratio_of_the_lowest_phonon_gap's_upper_edge_to_its_lower_(1_if_there_is_no_gap)_by_a_learned_potential": 1, "zero-point_energy_by_a_learned_potential_in_meV_per_atom": 152.9, "vibrational_entropy_at_298_K_by_a_learned_potential_in_J/(K·mol_of_atoms)": 3.7, "harmonic_heat_capacity_at_298_K_by_a_learned_potential_in_J/(K·mol_of_atoms)": 8.5}, "structure": {"cell": {"a": 3.61}, "sites": [["B", "4a", 0, 0, 0], ["N", "4c", 0.25, 0.25, 0.25]], "relaxed_in": "r²SCAN", "starting_structure": "a measured one from the Crystallography Open Database"}, "notes_on_the_results": {"notes": ["Harmonic phonons in the learned potential PET-OMAD, which learned PBEsol, from moving each atom in a supercell at least 12 Å across. The potential itself relaxed the crystal, to 5.85 Å³ per atom, and every value here is for that structure, which DFT didn't relax. The potential has no electric fields, so a polar insulator's LO–TO splitting is missing, and the top of its spectrum may be too low.", "Stability: no mode is imaginary at the wavevectors that were calculated, and the interpolation finds none between them, though it can miss a weak instability to a uniform strain.", "At Γ the optical modes are at 1030 (×3) cm⁻¹. The whole spectrum's top is 1238 cm⁻¹.", "On the zone's boundary, where a wave doubles the cell, the lowest mode at each point is 451 cm⁻¹ at L and 654 cm⁻¹ at X. The softest has 58% of its kinetic energy on N and 42% on B, and moves the atoms mostly across the wavevector.", "The spectrum has no gap wider than 6 cm⁻¹.", "The mean frequency is 822 cm⁻¹. By element it is 852 for B and 792 for N. At 298 K the root-mean-square displacement along one axis is 0.049 Å for B and 0.045 Å for N.", "The zero-point energy is 152.9 meV per atom, and the vibrational free energy, with it, is 150 meV per atom at 298 K, 123 at 600 K and 46 at 1000 K. At 298 K the entropy is 3.7 and the heat capacity at constant volume 8.5 J/(K·mol of atoms), which is 34% of 3R. These leave out anharmonicity, thermal expansion and any part of the electrons or spins.", "Along (ζ, 0, 0), ζ = 0: 0 (×3), 1030 (×3); ζ = 1/4*: 257 (×2), 320, 1024 (×2), 1163; ζ = 1/2: 446 (×2), 624, 974 (×2), 1226; ζ = 3/4*: 591 (×2), 858, 922 (×2), 1177; ζ = 1: 654 (×2), 892 (×2), 977, 1123.", "Along (ζ, ζ, 0), ζ = 0: as above; ζ = 1/4: 277, 349, 470, 1003, 1008, 1229; ζ = 1/2: 496, 657, 752, 947, 1000, 1110; ζ = 3/4: 618, 821, 849, 904, 948, 1051; ζ = 1: 654 (×2), 892 (×2), 977, 1123.", "Along (ζ, ζ, ζ), ζ = 0: as above; ζ = 1/8*: 194 (×2), 318, 1023 (×2), 1149; ζ = 1/4*: 333 (×2), 592, 1003 (×2), 1222; ζ = 3/8*: 418 (×2), 832, 980 (×2), 1142; ζ = 1/2: 451 (×2), 935, 969 (×2), 1103."]}, "run_times": {"this_calculation": ["The learned potential PET-OMAD, relaxation, and finite-displacement phonons in a supercell (256 atoms, 12 displacements): 16 s on 4 vCPUs (AMD EPYC).", "phonopy, phonon spectrum and thermal properties from given force constants (2 atoms): 2 s on 4 vCPUs (AMD EPYC).", "phonopy, phonon dispersion from given force constants (2 atoms): 2 s on 4 vCPUs (AMD EPYC).", "Together these used 80 vCPU-seconds."]}}